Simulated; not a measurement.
{"series": "Core levels of the products of the adsorption of the methylaluminium chlorides on bare amorphous Al₂O₃", "what_changes": "the number of Cl", "about": "These values are gathered from the members' own records, and the series may have further members that aren't given here. A pair of members is compared in the methods that have both. The methods disagree on it if two put it in opposite orders, each by more than any stated margin, and it's otherwise too close to tell if one is within that margin. Signs are counted likewise. A percentage is null where the mean size is within the margin. Agreement between methods doesn't show that they're right.", "quantities": [{"quantity": "Al 2p3/2 binding energy from the clean face's vacuum level, in eV", "methods_and_checks": ["Plane-wave PAW DFT in VASP 6.6.1, as the difference of total energies with and without a core hole, corrected on a surface for the hole's periodic images. Each functional takes the same structure, which r²SCAN+rVV10 in our DFT code relaxed, mostly from a learned potential's proposal. Each element's binding energies are tied to one measured line, so the functionals' agreement on their size shows little, and it's their changes between members that test them. The runs have a frozen core, and on our test molecules r²SCAN's 2p shifts of Al, Si, P and S were on average 6 to 7% larger than all-electron PySCF's, by up to 0.6 eV, and some metals' were off by as large a share or more. A small shift whose initial- and final-state parts nearly cancel can be off by a larger one. A member with unlike atoms of an element gives the sort that its note names. Unless the quantity names an element, that atom can be of another element from one member to the next, as the one that binds comes first. Outside metals each face has its own zero, its vacuum level, so a change of binding energy between faces includes that of their potentials, and spectra wouldn't show it as it stands. Members can differ in their site and coverage, and their own records have the known errors."], "members": [{"member": "AlMe3", "note": "2p3/2 of Al in C2H6Al, bonded to 2 C, and to 2 O of the surface; its sort is unchecked against measurements", "r²SCAN": 80.04, "HSE06": 80.0, "PBEsol": 79.87}, {"member": "AlMe2Cl", "note": "2p3/2 of Al in C2H6Al, bonded to 2 C, and to 2 O of the surface; its sort is unchecked against measurements", "r²SCAN": 80.02, "HSE06": 79.98, "PBEsol": 79.86}], "agreement": {"margin": 0.1, "all methods": {"on_each_member's_sign": {"agree": 2, "disagree": 0}, "on_each_pair's_order": {"agree": 0, "disagree": 0, "too_close_to_tell": 1}}, "HSE06 against r²SCAN": {"on_each_member's_sign": {"agree": 2, "disagree": 0}, "on_each_pair's_order": {"agree": 0, "disagree": 0, "too_close_to_tell": 1}, "mean_difference": -0.04, "mean_absolute_difference_as_percent_of_the_mean_size": 0.0, "mean_absolute_difference_in_changes_between_members_as_percent_of_their_mean_size": null}, "PBEsol against r²SCAN": {"on_each_member's_sign": {"agree": 2, "disagree": 0}, "on_each_pair's_order": {"agree": 0, "disagree": 0, "too_close_to_tell": 1}, "mean_difference": -0.165, "mean_absolute_difference_as_percent_of_the_mean_size": 0.2, "mean_absolute_difference_in_changes_between_members_as_percent_of_their_mean_size": null}}}, {"quantity": "shift of the named atom's line from the free molecule's, in eV", "methods_and_checks": ["Plane-wave PAW DFT in VASP 6.6.1, as the difference of total energies with and without a core hole, corrected on a surface for the hole's periodic images. Each functional takes the same structure, which r²SCAN+rVV10 in our DFT code relaxed, mostly from a learned potential's proposal. Each element's binding energies are tied to one measured line, so the functionals' agreement on their size shows little, and it's their changes between members that test them. The runs have a frozen core, and on our test molecules r²SCAN's 2p shifts of Al, Si, P and S were on average 6 to 7% larger than all-electron PySCF's, by up to 0.6 eV, and some metals' were off by as large a share or more. A small shift whose initial- and final-state parts nearly cancel can be off by a larger one. A member with unlike atoms of an element gives the sort that its note names. Unless the quantity names an element, that atom can be of another element from one member to the next, as the one that binds comes first. Outside metals each face has its own zero, its vacuum level, so a change of binding energy between faces includes that of their potentials, and spectra wouldn't show it as it stands. Members can differ in their site and coverage, and their own records have the known errors."], "members": [{"member": "AlMe3", "note": "2p3/2 of Al in C2H6Al, bonded to 2 C, and to 2 O of the surface; counted from free AlMe3's Al bonded to 3 C; its sort is unchecked against measurements", "r²SCAN": 0.7, "HSE06": 0.7, "PBEsol": 0.55}, {"member": "AlMe2Cl", "note": "2p3/2 of Al in C2H6Al, bonded to 2 C, and to 2 O of the surface; counted from free AlMe2Cl's Al bonded to 2 C and Cl; its sort is unchecked against measurements", "r²SCAN": -0.43, "HSE06": -0.45, "PBEsol": -0.51}], "agreement": {"margin": 0.1, "all methods": {"on_each_member's_sign": {"agree": 2, "disagree": 0}, "on_each_pair's_order": {"agree": 1, "disagree": 0}}, "HSE06 against r²SCAN": {"on_each_member's_sign": {"agree": 2, "disagree": 0}, "on_each_pair's_order": {"agree": 1, "disagree": 0}, "mean_difference": -0.01, "mean_absolute_difference_as_percent_of_the_mean_size": 1.8, "mean_absolute_difference_in_changes_between_members_as_percent_of_their_mean_size": 1.8}, "PBEsol against r²SCAN": {"on_each_member's_sign": {"agree": 2, "disagree": 0}, "on_each_pair's_order": {"agree": 1, "disagree": 0}, "mean_difference": -0.115, "mean_absolute_difference_as_percent_of_the_mean_size": 20.4, "mean_absolute_difference_in_changes_between_members_as_percent_of_their_mean_size": 6.2}}}, {"quantity": "C 1s binding energy from the clean face's vacuum level, in eV", "methods_and_checks": ["Plane-wave PAW DFT in VASP 6.6.1, as the difference of total energies with and without a core hole, corrected on a surface for the hole's periodic images. Each functional takes the same structure, which r²SCAN+rVV10 in our DFT code relaxed, mostly from a learned potential's proposal. Each element's binding energies are tied to one measured line, so the functionals' agreement on their size shows little, and it's their changes between members that test them. The runs have a frozen core, and on our test molecules r²SCAN's 2p shifts of Al, Si, P and S were on average 6 to 7% larger than all-electron PySCF's, by up to 0.6 eV, and some metals' were off by as large a share or more. A small shift whose initial- and final-state parts nearly cancel can be off by a larger one. A member with unlike atoms of an element gives the sort that its note names. Unless the quantity names an element, that atom can be of another element from one member to the next, as the one that binds comes first. Outside metals each face has its own zero, its vacuum level, so a change of binding energy between faces includes that of their potentials, and spectra wouldn't show it as it stands. Members can differ in their site and coverage, and their own records have the known errors."], "members": [{"member": "AlMe3", "note": "1s of C in CH3, bonded to 3 H, and to Al of the surface; its sort is unchecked against measurements", "r²SCAN": 288.78, "HSE06": 288.83, "PBEsol": 288.87}, {"member": "AlMe2Cl", "note": "1s of C in C2H6Al, bonded to 3 H and Al, and to Al of the surface; its sort is unchecked against measurements", "r²SCAN": 290.55, "HSE06": 290.59, "PBEsol": 290.56}], "agreement": {"margin": 0.1, "all methods": {"on_each_member's_sign": {"agree": 2, "disagree": 0}, "on_each_pair's_order": {"agree": 1, "disagree": 0}}, "HSE06 against r²SCAN": {"on_each_member's_sign": {"agree": 2, "disagree": 0}, "on_each_pair's_order": {"agree": 1, "disagree": 0}, "mean_difference": 0.045, "mean_absolute_difference_as_percent_of_the_mean_size": 0.0, "mean_absolute_difference_in_changes_between_members_as_percent_of_their_mean_size": 0.6}, "PBEsol against r²SCAN": {"on_each_member's_sign": {"agree": 2, "disagree": 0}, "on_each_pair's_order": {"agree": 1, "disagree": 0}, "mean_difference": 0.05, "mean_absolute_difference_as_percent_of_the_mean_size": 0.0, "mean_absolute_difference_in_changes_between_members_as_percent_of_their_mean_size": 4.5}}}, {"quantity": "shift from the substrate's own line, of a surface atom that the species has changed, in eV", "methods_and_checks": ["Plane-wave PAW DFT in VASP 6.6.1, as the difference of total energies with and without a core hole, corrected on a surface for the hole's periodic images. Each functional takes the same structure, which r²SCAN+rVV10 in our DFT code relaxed, mostly from a learned potential's proposal. Each element's binding energies are tied to one measured line, so the functionals' agreement on their size shows little, and it's their changes between members that test them. The runs have a frozen core, and on our test molecules r²SCAN's 2p shifts of Al, Si, P and S were on average 6 to 7% larger than all-electron PySCF's, by up to 0.6 eV, and some metals' were off by as large a share or more. A small shift whose initial- and final-state parts nearly cancel can be off by a larger one. A member with unlike atoms of an element gives the sort that its note names. Unless the quantity names an element, that atom can be of another element from one member to the next, as the one that binds comes first. Outside metals each face has its own zero, its vacuum level, so a change of binding energy between faces includes that of their potentials, and spectra wouldn't show it as it stands. Members can differ in their site and coverage, and their own records have the known errors."], "members": [{"member": "AlMe3", "note": "1s of surface O bonded to 2 Al, and to Al of the species; its sort is unchecked against measurements", "r²SCAN": 0.42, "HSE06": 0.44, "PBEsol": 0.43}, {"member": "AlMe2Cl", "note": "1s of surface O bonded to 2 Al, and to Al of the species; its sort is unchecked against measurements", "r²SCAN": 0.41, "HSE06": 0.43, "PBEsol": 0.43}], "agreement": {"margin": 0.1, "all methods": {"on_each_member's_sign": {"agree": 2, "disagree": 0}, "on_each_pair's_order": {"agree": 0, "disagree": 0, "too_close_to_tell": 1}}, "HSE06 against r²SCAN": {"on_each_member's_sign": {"agree": 2, "disagree": 0}, "on_each_pair's_order": {"agree": 0, "disagree": 0, "too_close_to_tell": 1}, "mean_difference": 0.02, "mean_absolute_difference_as_percent_of_the_mean_size": 4.8, "mean_absolute_difference_in_changes_between_members_as_percent_of_their_mean_size": null}, "PBEsol against r²SCAN": {"on_each_member's_sign": {"agree": 2, "disagree": 0}, "on_each_pair's_order": {"agree": 0, "disagree": 0, "too_close_to_tell": 1}, "mean_difference": 0.015, "mean_absolute_difference_as_percent_of_the_mean_size": 3.6, "mean_absolute_difference_in_changes_between_members_as_percent_of_their_mean_size": null}}}]}